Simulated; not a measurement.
{"formula": "Fe2AsI8", "space_group": "Cm", "property": "orbital make-up of the electronic states", "method": {"name": "r²SCAN+U+rVV10 (U = 2.5 eV on Fe), with Löwdin's projections of the states", "program": "our DFT code", "known_error": "In our tests on eleven compounds of Cr to Ni, VASP's U, which acts on other orbitals than our DFT code's, gave the d states 1 to 9 points more of the valence edge, in one made the lowest empty state another band's, and moved the d states' centre up by up to 0.4 eV and the anion's p down by up to 0.6 in the five where those were compared, while another choice of orbitals often changes a share by 10 to 60% of itself."}, "notes": ["Our DFT code projects the states on free atoms' orbitals, made orthogonal by Löwdin's method, and our own script averages over energy, so counts and shares are approximate.", "A shell's centre is the mean energy of the middle 80% of its filled states, over all its element's atoms, and its marks are the means around their 10% and 90% points. Its count includes its share of the bonds, so a formally empty shell has one too.", "Energies are from the valence-band top, and states are counted down to −12 eV, or −17 for As 4s, As 4p and I 5p. A shell may have gaps between its marks, so its centre is a mean and needn't be a level. Weight in a distant band can pull a mark far out, and the centre too.", "The U lowers the filled states of the shell that it acts on and raises the empty ones, so these figures depend on its size.", "The shares of the highest filled and the lowest empty state are means over any states that are degenerate with them. Those within 0.3 eV can differ, since a flatter band nearby can outweigh that state.", "The rest of the states lies in shells that aren't named, such as most elements' outer s, or in no orbital, as between the atoms. Most metals' empty p shells aren't projected on, so their neighbours' counts and shares take in part of that weight.", "These states are calculated without spin–orbit coupling, which would split I 5p.", "The remaining notes are on the crystal's structure and ground state.", "In our tests on five chlorides and bromides, the gap in r²SCAN with a U was up to 1.5 eV too narrow.", "With spin–orbit coupling a gap in r²SCAN+U+rVV10 is usually too narrow, so it needn't be nearer the real one than the gap without.", "r²SCAN+U+rVV10 can choose the wrong magnetic order, or give one to a crystal that really has none.", "With a U, an order of the d orbitals can distort a crystal far more than it really does."], "caution": "The crystal's structure or ground state is in some doubt; see the notes after the results.", "values": {"filled_shells": {"Fe 3d": {"electrons_per_atom": 6.2, "centre_eV": -4.79, "lower_mark_eV": -6.5, "upper_mark_eV": -1.1}, "As 4s": {"electrons_per_atom": 2.0, "centre_eV": -10.41, "lower_mark_eV": -13.6, "upper_mark_eV": -3.0}, "As 4p": {"electrons_per_atom": 2.7, "centre_eV": null, "lower_mark_eV": null, "upper_mark_eV": -2.0}, "I 5p": {"electrons_per_atom": 5.3, "centre_eV": -1.81, "lower_mark_eV": -3.9, "upper_mark_eV": -0.5}}, "shares_within_0.3_eV_of_the_valence_band_top_percent": {"I 5p": 86, "Fe 3d": 10, "As 4s": 1, "As 4p": 1, "the rest": 1}, "shares_within_0.3_eV_of_the_conduction_band_bottom_percent": {"Fe 3d": 65, "I 5p": 28, "As 4p": 2, "the rest": 4}, "shares_of_the_highest_filled_state_percent": {"I 5p": 93, "Fe 3d": 6, "the rest": 1}, "shares_of_the_lowest_empty_state_percent": {"Fe 3d": 66, "I 5p": 30, "As 4p": 1, "the rest": 3}}, "structure": {"cell": {"a": 14.559, "b": 8.435, "c": 6.867, "beta": 91.46}, "sites": [["Fe", "2a", 0, 0, 0], ["Fe", "2a", 0.3472, 0, 0.209], ["As", "2a", 0.1683, 0, 0.608], ["I", "2a", 0.0044, 0, 0.3871], ["I", "2a", 0.3502, 0, 0.8349], ["I", "2a", 0.5142, 0, 0.3118], ["I", "2a", 0.8337, 0, 0.8797], ["I", "4b", 0.0994, 0.2361, 0.843], ["I", "4b", 0.2593, 0.2389, 0.3529]], "relaxed_in": "r²SCAN+U+rVV10 (U = 2.5 eV on Fe)", "starting_structure": "a calculated one from the Open Quantum Materials Database"}, "ground_state": {"method": "r²SCAN+U+rVV10", "program": "our DFT code", "energy_above_hull_meV_per_atom": 86, "magnetic_order": "antiferromagnetic"}, "notes_on_the_results": {"notes": ["Part of As 4p lies far down, among the s bands, which pull its lower mark down to −9.9 eV, and can pull its centre too, which comes out at −4.22 eV, so neither is given as a value.", "The remaining notes are on the crystal's structure and ground state.", "The crystal's relaxation began in space group C2/m with 11 atoms in the primitive cell, and didn't keep that symmetry.", "The electrons with a U may settle in several states, and this is the lowest that a search found in this cell.", "The ground state's band edges weren't searched for again with spin–orbit coupling, so its gap with that may be too wide."]}, "run_times": {"this_property": ["Our DFT code, r²SCAN+U+rVV10 single point with density of states (22 atoms, 36 k-points, 224-point k-mesh for the density of states, spin-polarised): 11 min on 16 vCPUs (Intel Xeon)."]}}